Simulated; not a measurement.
{"formula": "Ti5Co4Au", "space_group": "P4/mmm", "property": "magnetocrystalline anisotropy and orbital moments", "method": {"name": "r²SCAN with spin–orbit coupling, in the projected form, by second variation, summed by tetrahedra", "program": "dft", "known_error": "On 20 ferromagnetic metals in our tests, given their measured structures and orders, it had the measured easy direction for 16 and the anisotropy constant within a factor of two for 10, but another order can reverse its sign. r²SCAN has no unique form for spins that can tilt. On 60 random magnets with small cells, in the DFT code but with smearing, older PAW data and coarser k-meshes, the spin–orbit part in its multicollinear form, which we trust less, differed from the projected form's by a median of 21%, and had the other sign for 6. In the projected form, second variation came within 10% of self-consistent runs for 56 of the 58 of those that had both."}, "notes": ["The anisotropy field is 2K/M, the magnetic hardness is √(K/μ₀M²), and the bound on the energy product is for a coercivity as large as that field.", "With so heavy an element, second variation can be a third off a self-consistent result.", "The anisotropy is for 0 K, and includes the dipolar energy. We haven't tested the orbital moments against measurements.", "An element's sites are numbered as they come in the structure.", "The remaining notes are on the crystal's structure and ground state.", "r²SCAN puts the magnetic metals Cr, Fe and Co too low in energy beside many of their compounds, so one that has been made can seem unstable, most of all where that element is among its competing phases.", "r²SCAN can give a metal moments that are too large, or that the real one lacks, and can choose the wrong order."], "caution": "The crystal's structure or ground state is in some doubt; see the notes after the results.", "values": {"anisotropy_constant_MJ_per_m3": 0.82, "anisotropy_energy_meV_per_magnetic_atom": 0.18, "easy_axis": "c", "direction_is_clear_of_the_k_point_error": true, "anisotropy_field_T": 5.6, "magnetic_hardness_parameter": 2.74, "bound_on_the_energy_product_kJ_per_m3": 27, "spin_magnetisation_T": 0.37, "orbital_moments_μB": {"spins along c": {"Ti1": -0.011, "Ti2": -0.011, "Ti3": 0.002, "Co1": 0.043, "Co2": 0.047, "Au": 0.008}, "spins along a": {"Ti1": -0.011, "Ti2": -0.012, "Ti3": 0.004, "Co1": 0.042, "Co2": 0.045, "Au": -0.013}}}, "structure": {"cell": {"a": 2.972, "c": 15.915}, "sites": [["Ti", "1a", 0, 0, 0], ["Ti", "2g", 0, 0, 0.1887], ["Ti", "2g", 0, 0, 0.3782], ["Co", "2h", 0.5, 0.5, 0.0938], ["Co", "2h", 0.5, 0.5, 0.2804], ["Au", "1d", 0.5, 0.5, 0.5]], "relaxed_in": "r²SCAN", "starting_structure": "a guess, made by putting other elements into a known structure and scaling its cell"}, "ground_state": {"method": "r²SCAN", "program": "dft", "energy_above_hull_meV_per_atom": 34, "magnetic_order": "ferromagnetic", "kind_of_order_is_decided_in_this_method": false}, "notes_on_the_results": {"notes": ["Spin–orbit coupling is added to the collinear state by second variation. In r²SCAN the spin moments within atomic spheres are Ti1 −0.28, Ti2 −0.29, Ti3 0.23, Co1 1.38, Co2 1.43 μB.", "The easy axis is c. Spins at right angles to it, along a, cost 0.180 meV per magnetic atom more, so K = 0.82 MJ/m³, to within about 0.05 from the k-points and how they are summed.", "In meV per magnetic atom, the energy along a less that along c is made of +0.161 from spin–orbit coupling in second variation with smearing, +0.022 from removing the smearing and −0.003 from the dipolar fields between the atoms (without a sample's shape). Half the change in each element's spin–orbit energy is Ti −0.007, Co +0.020, Au +0.108. That splits what two elements cause together equally between them, and would add up to the first part if second order were exact.", "Orbital moments are means over a site's atoms, projected on orthogonalised (Löwdin) atomic orbitals, in second variation, and positive where parallel to the atom's spin.", "The dipolar part is summed over the spin density of the run without spin–orbit coupling. It leaves out each atom's field on itself, taking an atom to be all the points that lie nearest to it.", "In its projected form, r²SCAN sees the spin density only along the direction that is being tested, so a tilt of the spins away from that direction has no exchange field.", "The finest k-mesh has 13,689 points. The directions' energies are summed on it by tetrahedra, which have no smearing but converge more slowly with the k-mesh. The density, the spin and orbital moments and the elements' shares have a Gaussian smearing of 0.1 eV. The PAW data and the cutoff, of 561 eV, are the defaults of the DFT code.", "The remaining notes are on the crystal's structure and ground state.", "The magnetic order is undecided, since the lowest states are too close to rank with confidence."]}, "run_times": {"this_property": ["r²SCAN single point (10 atoms, 507 k-points, spin-polarised): 83 s on 4 vCPUs (Intel Xeon).", "NumPy and SciPy, dipolar sum over the spin density: 12 s on 4 vCPUs (Intel Xeon).", "r²SCAN single point with force-theorem magnetic anisotropy, continued from the converged state, 2 runs (10 atoms, 507 k-points, spin-polarised): 20 min (4,056-point k-mesh for the non-self-consistent bands) and 39 min (13,689-point k-mesh for the non-self-consistent bands) on 4 vCPUs (Intel Xeon).", "Together these used 4.0 vCPU-hours."]}}